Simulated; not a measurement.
{"formula": "Ni2Si0.25Ge0.75O4", "space_group": "Fd-3m", "property": "random alloy", "of": {"alloy": "Ni2Si1-xGexO4", "x": 0.75}, "method": {"name": "r²SCAN+U (U = 2.4 eV on Ni) on a special quasirandom cell of 112 atoms, at 0 K and without the entropy of mixing; the gap is HSE06's without spin–orbit coupling, from that cell's highest filled level to its lowest empty one", "program": "The DFT code, and icet 4.0 for the arrangement", "known_error": "In our tests on 44 magnetic insulators of 3d metals, HSE06 missed the measured gap, mostly an edge of absorption, by 0.7 eV on average, and was usually too wide."}, "notes": ["The gap is that of one small arrangement, whose outermost levels may lie on a few atoms, so it can differ in a larger cell.", "In our tests two codes' mixing energies differed by up to 1.3 meV per atom, which here would be 0.05 eV in the interaction parameter.", "r²SCAN+U can choose the wrong magnetic order for an end member, or give one to a crystal that really has none.", "The cell holds only 4 Si atoms, so it is a rough stand-in for a random alloy.", "The distances are means over each shared site's 4 nearest atoms."], "structure": {"origin_choice": 2, "cell": {"a": 8.194}, "sites": [["Ni", "16c", 0, 0, 0], [{"Si": 0.25, "Ge": 0.75}, "8b", 0.375, 0.375, 0.375], ["O", "32e", 0.2518, 0.2518, 0.2518]], "relaxed_in": "r²SCAN+U", "starting_structure": "one between the relaxed Ni2SiO4 and Ni2GeO4, both begun in the structure of Ni2SiO4, which is a measured one from the Crystallography Open Database"}, "values": {"band_gap_eV": 4.14, "mixing_energy_meV_per_atom": 1.4, "interaction_parameter_eV_per_shared_site": 0.052, "formation_energy_eV_per_atom": -1.702, "net_spin_moment_μB_per_atom": 0.0, "mean_sizes_of_spin_moments_in_atomic_spheres_μB": {"Ni": 1.7, "O": 0.07}, "density_g_per_cm3": 5.86, "volume_Å3_per_atom": 9.82, "volume_above_vegards_law_percent": 0.0, "mean_nearest_neighbour_distances_Å": {"Si–O": 1.66, "Ge–O": 1.78}}, "ground_state": {"method": "r²SCAN+U", "program": "dft", "energy_above_hull_meV_per_atom": 1}, "notes_on_the_results": {"notes": ["The cell's spins were started in the antiferromagnetic order that was found for Ni2GeO4. No other start was tried, so a lower state may exist, and a real alloy's spins may be disordered. The mixing energy is taken from each end member's own lowest state, which for Ni2SiO4 is antiferromagnetic.", "The structure is the supercell's average, in Ni2SiO4's symmetry, and the atoms lie up to 0.09 Å from its sites. A learned potential took the relaxation's first steps, and DFT finished it.", "The formation energy is relative to Ni's fitted energy, diamond Ge, diamond Si and O₂'s fitted energy."]}, "run_times": {"this_property": ["r²SCAN+U single point, 11 runs: from 3 s (14 atoms, 4×4×4 k-mesh, light settings) to 70 s (28 atoms, 216 k-points, spin-polarised) on 4 vCPUs, summing to 2.9 min.", "r²SCAN+U relaxation (14 atoms, 4×4×4 k-mesh, spin-polarised, 5 steps): 9 s on 4 vCPUs (Intel Xeon 6975P-C).", "r²SCAN+U single point with band energies (28 atoms, 216 k-points, bands at 43 k-points, spin-polarised): 48 s on 16 vCPUs (AMD EPYC).", "r²SCAN+U single point with band energies (28 atoms, 216 k-points, bands at 6 k-points, spin-polarised): 56 s on 4 vCPUs (Intel Xeon 6975P-C).", "The learned potential PET-OMat, first guess at the structure, which DFT may not use (14 atoms): 9 s on 4 vCPUs (AMD EPYC).", "r²SCAN+U single point, 9 runs: from 5 s (14 atoms, 4×4×4 k-mesh, light settings) to 20 s (28 atoms, 32 k-points, spin-polarised, light settings) on 4 vCPUs (AMD EPYC), summing to 1.7 min.", "r²SCAN+U single point, 2 runs (spin-polarised): 21 s (28 atoms, 216 k-points) and 9.0 min (112 atoms, 60 k-points) on 16 vCPUs (AMD EPYC).", "r²SCAN+U relaxation (14 atoms, 4×4×4 k-mesh, spin-polarised, 5 steps): 12 s on 4 vCPUs (AMD EPYC).", "r²SCAN+U relaxation (112 atoms, 12 k-points, spin-polarised, 4 steps): 2.9 min on 16 vCPUs (AMD EPYC).", "r²SCAN+U single point with band energies, 4 runs (spin-polarised): from 18 s (28 atoms, 216 k-points, bands at 6 k-points) to 14 min (112 atoms, 60 k-points, bands at 48 k-points) on 16 vCPUs (AMD EPYC), summing to 28 min.", "The learned potential PET-OMat, relaxations of the shaken end members, with the choice of their supercell (112 atoms): 47 s on 4 vCPUs (AMD EPYC).", "icet and the learned potential PET-OMat, search for a special quasirandom structure, and its relaxation to start DFT from (112 atoms): 28 s on 4 vCPUs (AMD EPYC).", "HSE06 single point with band energies (112 atoms, 4 k-points, bands at 2 k-points, spin-polarised): 4.2 min on 32 vCPUs (AMD EPYC).", "Together these used 14 vCPU-hours.", "Its runs, timed or not, include those on its pure end members."]}}